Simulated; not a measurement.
{"title": "HCl adding across the Si–N back bond (to *NH) of (*N)₂(*NH)SiF, with NH₃ as the proton's relay, on β-Si₃N₄(0001) with 6.0 NH₂ and 6.0 NH per nm²", "sort": "addition across a back bond", "process": "chemical etching, by neutral molecules or atoms in a vacuum, with no ions, light or solvent", "equation": "(*N)₂(*NH)SiF + HCl(g) + NH₃(g) → (*N)₂SiClF···*NH₂ + NH₃(g)", "notation": "A star marks an atom that is bound to the rest of the solid, a dot a dangling bond, and (g) one molecule or atom in the gas.", "surface": "β-Si₃N₄(0001) with 6.0 NH₂ and 6.0 NH per nm². On the reacting Si atom, F took the place of NH₂.", "molecules": ["HCl, hydrogen chloride", "NH₃, ammonia"], "series": [{"series": "A molecule breaks one of a surface atom's bonds (the proton's relay: NH₃; the surface: β-Si₃N₄(0001) with 6.0 NH₂ and 6.0 NH per nm²; the site: 1; the bond: to *NH (a back bond); the atom's end groups: F; the atom's bonds to the solid: 3)", "what_changes": "the etchant", "here": "HCl"}, {"series": "A molecule breaks one of a surface atom's bonds (the etchant: HCl; the surface: β-Si₃N₄(0001) with 6.0 NH₂ and 6.0 NH per nm²; the site: 1; the bond: to *NH (a back bond); the atom's end groups: F; the atom's bonds to the solid: 3)", "what_changes": "the proton's relay", "here": "NH₃"}, {"series": "A molecule breaks one of a surface atom's bonds (the etchant: HCl; the proton's relay: NH₃; the atom's end groups: F; the atom's bonds to the solid: 3; the kind of bond: one to the solid)", "what_changes": "the surface and its site", "here": "β-Si₃N₄(0001) with 6.0 NH₂ and 6.0 NH per nm²; site 1; (*N)₂(*NH)SiF; bond to *NH (a back bond)"}, {"series": "A molecule breaks one of a surface atom's bonds (the etchant: HCl; the proton's relay: NH₃; the surface: β-Si₃N₄(0001) with 6.0 NH₂ and 6.0 NH per nm²; the site: 1; the atom's end groups at first: F; the kind of bond: one to the solid; the earlier steps' gas: HF)", "what_changes": "the number of earlier steps on that atom", "here": "0, (*N)₂(*NH)SiF, bond to *NH (a back bond)"}], "method": {"slab": "The slab was cut from the bulk crystal, with five atomic planes. Its lowest layers are held at the bulk's places, and their cut bonds are capped with H. Its top was annealed with the learned potential PET-MAD-S 1.6, and r²SCAN+rVV10 then chose among several forms. For this record DFT relaxed all but the 60 held atoms of the slab's 157 (Si₄₅N₆₈H₄₃F), in a periodic cell of 13.16 by 13.16 Å at 120° (1.50 nm²) that is 25 Å high. The cell's sides and the held atoms' places were set beforehand, with our DFT code, another plane-wave PAW code.", "dft": "Plane-wave PAW DFT in VASP 6.6.1, with a cutoff of 500 eV, the Γ point alone, Gaussian smearing of 0.01 eV and a dipole correction. Each gas is one molecule in a box, at the same cutoff. The PAW datasets are VASP's Cl_h, F_GW_new, H_GW, N_GW_new and Si, whose projectors are applied in real space on slabs. Structures were converged on r²SCAN+rVV10's own forces, to 0.03 eV/Å unless a doubt says otherwise, by our optimiser, in which a learned potential only chooses the next point. Each energy is then a single point from a fresh start, with its total moment held at a whole number. Where a closed shell on a slab had orbitals that polarise easily, or a narrow gap, a start with opposed moments was tried too, and a triplet if that won, if the gap was narrow or, in r²SCAN+rVV10, if one atom had filled and empty levels close together. A molecule with a small gap was tried at other total moments. Other methods began from r²SCAN+rVV10's moments, and on a slab kept an open shell's total. The lowest state is given, and that search can miss a lower one. The values in HSE06-D3(BJ), rev-vdW-DF2 and RPBE are such single points on r²SCAN+rVV10's structures, and not those methods' own minima or saddles. RPBE has no dispersion term, so can put a state that dispersion binds, as it does a large adsorbed molecule, far too high. Short launches in RPBE start each run, seed its spins, and print the charges of r²SCAN+rVV10's orbitals, which they then hold still. Their energies and forces, of which VASP can warn, aren't used. HSE06's exact exchange is on VASP's coarser grid (PRECFOCK = Fast), which by an estimate puts about 1% of such cases off by 0.02 to 0.05 eV, or over 10% of a small value.", "search": "Paths were searched with the potential PET-MAD (PET-MAD-S 1.6, learned from r²SCAN without spin), with D3(BJ) added. From 1 choice of reacting atoms it relaxed 155 poses with the bonds half made, tried to climb from 6 of them to saddles, and drove the bonds from 16 other starts, and found 3 paths, repeats included. One of the lowest paths was then tried in DFT. Each saddle has a negative curvature in DFT, and was followed down on both sides. A lower path, or another reaction altogether, may exist. Any barrier between the gas and the path's start wasn't searched for in DFT. Beside those counts, a second search from 24 new starts, with another learned potential, offered DFT no further path. The lowest product was also sought by a second search, from new starts. Adsorbed forms were then sought again, by 347 relaxations on PET-MAD, this time also keeping those in which a proton passes to a base. Some began on the nearby NH₂ groups, which was only tried for hydrogen halides. DFT relaxed 3 of the new forms, which gave the adsorbed complex.", "clusters": "A value “on a cluster” is the slab's in HSE06-D3(BJ), plus the named method's less HSE06-D3(BJ)'s on H17ClFN5Si3, which is cut from each structure around the reacting atoms, with H on its 10 cut bonds. A gas is its own cluster. Those runs are PySCF's, all-electron and scalar-relativistic (X2C), with density fitting and no counterpoise correction. The functionals are in x2c-TZVPPall with added diffuse functions, and the VV10 and rVV10 terms are evaluated on densities that were converged without them. CCSD(T) is on restricted Hartree–Fock orbitals in x2c-TZVPPall, with a frozen core, and without the empty natural orbitals that MP2 and HSE06 hardly fill. MP2 adds those orbitals and the step to x2c-QZVPPall with diffuse functions, without extrapolating. Whatever the cluster leaves out, such as most of a molecule's binding by dispersion, stays the hybrid's. As a test of the cut, the change from r²SCAN+rVV10 to HSE06-D3(BJ) in the reaction energy differs by 0.05 eV between cluster and slab, or 6% of that value. In six steps of deposition, ωB97M-V's values on a cluster lay a mean 0.07 eV (6%) from its values on the whole slab in our DFT code, mostly binding more, and 0.19 eV (25%) for one adsorption.", "zero_point_terms": "They are harmonic, from the vibrations of 13 atoms at and around the reacting bonds, with all the others held. DFT's are from central differences of 0.03 Å, which soften the turning of an X–H, so that a free H₂'s or HF's reads up to about 200i cm⁻¹. "}, "known_errors": ["Where 17 saddles from the same search were set against experiments, mostly for small molecules on silicon and metals, r²SCAN+rVV10's energy from the gas was off by 0.38 eV on average (70% of their mean size), and too low in 16. Against seven measured activation energies of eliminations from silanes, halodisilanes and germanes in the gas, r²SCAN+rVV10 with zero-point terms was off by 0.18 eV on average (8%), and missed our mark on the changes between like reactions (0.28 eV off, or about 100% of their mean size). On those molecules ωB97M-V (7%) and CCSD(T) (5%) met our marks. The highest step of one atom's removal didn't predict the measured activation energies of eight whole etches of Si and SiO₂, and missed our mark. Three of those, all by halogens or their atoms, had a stage for which no path to a stable product was found, and the other five were off by 0.8 eV on average (about 80%). These checks, and any counts of repeated searches, are from calculations in our DFT code, another code. The quickest 26 of 28 steps that were searched afresh in both codes had the same sort of outcome, though in one a search found only a part of the path. Their r²SCAN+rVV10 barriers and other energies differed by a mean 0.018 eV (under 2%), and by at most 0.05 eV but for two reaction energies (0.13 and 0.28 eV), whose searches probably found different products. The other 2 weren't compared.", "In a random 44 steps with a whole barrier, a harder search from another seed moved that by a mean 0.04 eV (3%), and lowered no highest saddle by over 0.05 eV, but in two it found only a barrier 0.3 or 0.5 eV (5 or 48%) higher. Of eight with a partial or stray path, it lowered one by 1.05 eV (75% of those barriers' mean). Of 11 with no barrier, it gave a saddle in one. ", "Energies are electronic ones, extrapolated to no smearing, with no zero-point, thermal or entropy terms and no spin–orbit coupling. They hold for this slab and coverage, and the slab's size wasn't varied for this case.", "A lower adsorbed form may still lie nearby. "], "doubts": ["The crystal's own narrow channels run straight through the slab, to its held back.", "Some of these results are doubtful; see the notes after them."], "reacting_bonds": {"mechanism_searched": "The reacting Si atom gains Cl, and its N gains H. The proton goes by way of NH₃, which takes it and gives up one of its own. The learned potential found no product in which those two stay apart, so they may keep a dative bond (···).", "site_and_mechanism": "by a relay", "bonds_to_form": ["Si85–Cl158", "N160–H159", "N99–H161"], "bonds_to_break": ["Cl158–H159", "N160–H161"], "bonds_free_to_break_or_stay": ["Si85–N99"]}, "outcome": "Two saddles were found on the path.", "values": [{"quantity": "barrier, for a later part of the step", "definition": "The energy of saddle 1 less that of the adsorbed complex. It's the path's largest rise from a minimum to a later saddle. The path itself starts 0.39 eV above the latter, and no barrier between those two was calculated.", "eV": {"r²SCAN+rVV10": 2.91, "CCSD(T) on a cluster": 3.04, "HSE06-D3(BJ)": 2.97, "rev-vdW-DF2": 2.77, "RPBE": 3.17, "ωB97M-V on a cluster": 2.96}, "agreement": "The slab's 3 methods with dispersion span 0.20 eV, or 7% of r²SCAN+rVV10's value.", "zero_point_term_to_add_eV": {"r²SCAN+rVV10": -0.1}}, {"quantity": "saddle's energy from the gas, for a later part of the step", "definition": "The energy of saddle 1 less that of the reactants apart. It's negative where the saddle lies below the gas's level.", "eV": {"r²SCAN+rVV10": 1.17, "CCSD(T) on a cluster": 1.52, "HSE06-D3(BJ)": 1.23, "rev-vdW-DF2": 1.17, "RPBE": 2.41, "ωB97M-V on a cluster": 1.37}, "agreement": "The slab's 3 methods with dispersion agree on the sign, and span 0.06 eV, or 5% of r²SCAN+rVV10's value. RPBE, without dispersion, has the same sign as r²SCAN+rVV10.", "zero_point_term_to_add_eV": {"r²SCAN+rVV10": 0.15}}, {"quantity": "reverse barrier, for a part of the step", "definition": "The energy of saddle 1 less that of intermediate 1. It's the largest such rise on the way back from the path's end.", "eV": {"r²SCAN+rVV10": 1.78, "CCSD(T) on a cluster": 1.95, "HSE06-D3(BJ)": 1.84, "rev-vdW-DF2": 1.7, "RPBE": 2.23, "ωB97M-V on a cluster": 1.93}, "agreement": "The slab's 3 methods with dispersion span 0.14 eV, or 8% of r²SCAN+rVV10's value.", "zero_point_term_to_add_eV": {"r²SCAN+rVV10": -0.05}}, {"quantity": "adsorption energy", "definition": "The energy of the adsorbed complex less that of the reactants apart. It's negative where the gas binds, and includes a proton's move to a base. Only places near the reacting sites were searched.", "eV": {"r²SCAN+rVV10": -1.74, "CCSD(T) on a cluster": -1.52, "HSE06-D3(BJ)": -1.75, "rev-vdW-DF2": -1.6, "RPBE": -0.77, "ωB97M-V on a cluster": -1.6}, "agreement": "The slab's 3 methods with dispersion agree on the sign, and span 0.15 eV, or 9% of r²SCAN+rVV10's value. RPBE, without dispersion, has the same sign as r²SCAN+rVV10.", "zero_point_term_to_add_eV": {"r²SCAN+rVV10": 0.25}}, {"quantity": "reaction energy", "definition": "The energy of the products apart less that of the reactants apart. It's negative where the step releases energy. The surface after was relaxed from this path's end, and may not be in its lowest form.", "eV": {"r²SCAN+rVV10": 0.75, "CCSD(T) on a cluster": 0.9, "HSE06-D3(BJ)": 0.77, "rev-vdW-DF2": 0.72, "RPBE": 1.46, "ωB97M-V on a cluster": 0.79}, "agreement": "The slab's 3 methods with dispersion agree on the sign, and span 0.05 eV, or 7% of r²SCAN+rVV10's value. RPBE, without dispersion, has the same sign as r²SCAN+rVV10.", "zero_point_term_to_add_eV": {"r²SCAN+rVV10": 0.17}}, {"quantity": "reaction energy before anything leaves", "definition": "The energy of the path's end less that of the reactants apart.", "eV": {"r²SCAN+rVV10": 0.31, "CCSD(T) on a cluster": 0.51, "HSE06-D3(BJ)": 0.35, "rev-vdW-DF2": 0.32, "RPBE": 1.34, "ωB97M-V on a cluster": 0.38}, "agreement": "The slab's 3 methods with dispersion agree on the sign, and span 0.04 eV, or 13% of r²SCAN+rVV10's value. RPBE, without dispersion, has the same sign as r²SCAN+rVV10.", "zero_point_term_to_add_eV": {"r²SCAN+rVV10": 0.22}}, {"quantity": "desorption energy of what leaves", "definition": "The energy of the products apart less that of the path's end. It includes the surface's relaxation afterwards, and no barrier to it was searched for.", "eV": {"r²SCAN+rVV10": 0.44, "CCSD(T) on a cluster": 0.4, "HSE06-D3(BJ)": 0.41, "rev-vdW-DF2": 0.4, "RPBE": 0.12, "ωB97M-V on a cluster": 0.41}, "agreement": "The slab's 3 methods with dispersion agree on the sign, and span 0.04 eV, or 9% of r²SCAN+rVV10's value. RPBE, without dispersion, has the same sign as r²SCAN+rVV10.", "zero_point_term_to_add_eV": {"r²SCAN+rVV10": -0.05}}], "rate_constants": {"about": "log₁₀ of rates in s⁻¹ over one saddle at one site, by harmonic transition-state theory. Each takes its method's energies, and r²SCAN+rVV10's quantum vibrations of the atoms that the zero-point terms cover, with those under 50 cm⁻¹ raised to that. The spread is that of the methods with dispersion. It isn't the whole error, since tunnelling, other paths, anharmonic motion and the other atoms' entropy are left out. None is given where a barrier is too low for the theory, or from a molecule that the method binds by under 3kT. They haven't been checked against measurements, and aren't rates of growth or etching.", "tables": [{"of": "From the adsorbed complex over saddle 1. That saddle is only a later part's, and an earlier one may lie higher. ", "rates": [{"celsius": 25, "log10_per_second": {"r²SCAN+rVV10": -35.1, "CCSD(T) on a cluster": -37.2, "HSE06-D3(BJ)": -36.2, "rev-vdW-DF2": -32.7, "RPBE": -39.6, "ωB97M-V on a cluster": -36.0}, "spread_in_decades": 4.5}, {"celsius": 250, "log10_per_second": {"r²SCAN+rVV10": -14.6, "CCSD(T) on a cluster": -15.9, "HSE06-D3(BJ)": -15.2, "rev-vdW-DF2": -13.3, "RPBE": -17.2, "ωB97M-V on a cluster": -15.1}, "spread_in_decades": 2.6}, {"celsius": 600, "log10_per_second": {"r²SCAN+rVV10": -3.7, "CCSD(T) on a cluster": -4.5, "HSE06-D3(BJ)": -4.1, "rev-vdW-DF2": -2.9, "RPBE": -5.3, "ωB97M-V on a cluster": -4.0}, "spread_in_decades": 1.6}]}, {"of": "Backwards from intermediate 1 over saddle 1. The molecule can desorb instead, so this doesn't rank gases by how readily they react. That saddle is only a later part's, and an earlier one may lie higher.", "rates": [{"celsius": 25, "log10_per_second": {"r²SCAN+rVV10": -18.0, "CCSD(T) on a cluster": -20.9, "HSE06-D3(BJ)": -18.9, "rev-vdW-DF2": -16.6, "RPBE": -25.6, "ωB97M-V on a cluster": -20.5}, "spread_in_decades": 4.3}, {"celsius": 250, "log10_per_second": {"r²SCAN+rVV10": -5.5, "CCSD(T) on a cluster": -7.2, "HSE06-D3(BJ)": -6.0, "rev-vdW-DF2": -4.7, "RPBE": -9.9, "ωB97M-V on a cluster": -7.0}, "spread_in_decades": 2.5}, {"celsius": 600, "log10_per_second": {"r²SCAN+rVV10": 1.1, "CCSD(T) on a cluster": 0.2, "HSE06-D3(BJ)": 0.8, "rev-vdW-DF2": 1.6, "RPBE": -1.5, "ωB97M-V on a cluster": 0.3}, "spread_in_decades": 1.4}]}]}, "notes": ["In the adsorbed complex a proton is already shared or has passed to a base, and no other bond has changed. That is the lowest state found before the highest saddle."], "states": {"about": "All of these are r²SCAN+rVV10's, unless a key names another method. An atom's number is its place in the cell, and a bonded neighbour is any atom within about 1.3 times the sum of the covalent radii, which at a saddle can be a mere contact. Energies count from the surface before the step, with any arriving gas far away. An imaginary wavenumber is from DFT's curvature along a direction that the optimiser's model gave, so its size is roughly a lower limit. Stiff vibrations are the harmonic ones above 1300 cm⁻¹, of the atoms around the reacting bonds alone. A slab's gap and edges are those of the whole thin slab at its k-points, surface states and underside included, so they aren't the material's own. Where a molecule has no bound empty level, its LUMO is a state of its box. The dipole is the whole cell's, and is positive where its positive end is on top. Bader's charges are from VASP's smooth valence density, in basins that critic2 found, and in tests lay up to 0.23 e from those of our DFT code (about 6% of Si's, and 10% of H's). ", "in_order": [{"state": "the surface before the step", "is": "a minimum", "lengths_Å": {"Si85–N99": 1.7}, "stiff_vibrations_per_cm": [3376], "bonded_neighbours_Å": {"Si85": "F157 1.61, N99 1.70, N94 1.71, N79 1.72", "N99": "H132 1.02, Si85 1.70, Si72 1.72"}, "bader_charges_e": {"Si85": 3.15, "N99": -2.02}, "gap_eV": {"r²SCAN+rVV10": 3.86, "HSE06-D3(BJ)": 4.3}, "band_edges_from_the_vacuum_eV": {"r²SCAN+rVV10": {"highest_filled": -4.42, "lowest_empty": -0.56}, "HSE06-D3(BJ)": {"highest_filled": -5.05, "lowest_empty": -0.74}}, "dipole_e_Å": 0.6, "angles_deg": {"Si85–N99–Si72": 126}}, {"state": "the first arriving gas", "is": "a molecule of HCl", "lengths_Å": {"Cl158–H159": 1.28}, "stiff_vibrations_per_cm": [2979], "bonded_neighbours_Å": {"Cl158": "H159 1.28", "H159": "Cl158 1.28"}, "bader_charges_e": {"Cl158": -0.3, "H159": 0.3}, "homo_lumo_gap_eV": {"r²SCAN+rVV10": 7.79, "HSE06-D3(BJ)": 8.3}}, {"state": "the second arriving gas", "is": "a molecule of NH₃", "lengths_Å": {"N160–H161": 1.01}, "stiff_vibrations_per_cm": [1663, 1665, 3449, 3570, 3574], "bonded_neighbours_Å": {"N160": "H162 1.01, H161 1.01, H163 1.01", "H161": "N160 1.01"}, "bader_charges_e": {"N160": -1.23, "H161": 0.41}, "homo_lumo_gap_eV": {"r²SCAN+rVV10": 6.21, "HSE06-D3(BJ)": 6.75}}, {"state": "the adsorbed complex", "is": "a minimum off the path, the lowest that was found before the step's heavy atoms react, which may lie at another site", "energy_eV": -1.74, "lengths_Å": {"N160–H159": 3.49, "Cl158–H159": 2.02, "N160–H161": 1.02, "H159–N150": 1.05, "N160–H153": 1.82}, "stiff_vibrations_per_cm": [1646, 1683, 2812, 3362, 3407, 3518, 3569], "bonded_neighbours_Å": {"N150": "H156 1.03, H159 1.05, H153 1.06, Si93 1.81", "H153": "N150 1.06", "Cl158": "none", "H159": "N150 1.05", "N160": "H163 1.01, H162 1.02, H161 1.02", "H161": "N160 1.02"}, "bader_charges_e": {"N150": -1.61, "H153": 0.53, "Cl158": -0.79, "H159": 0.53, "N160": -1.3, "H161": 0.45, "sum over the atoms from the gas": -0.21}, "gap_eV": {"r²SCAN+rVV10": 4.22, "HSE06-D3(BJ)": 4.77}, "dipole_e_Å": 0.06, "other_bonds_since_the_reactants": "N150–H159 formed"}, {"state": "the path's start", "is": "a minimum", "energy_eV": -1.35, "lengths_Å": {"Si85–Cl158": 5.2, "N160–H159": 1.1, "N99–H161": 3.17, "Cl158–H159": 1.83, "N160–H161": 1.02, "Si85–N99": 1.7}, "bonded_neighbours_Å": {"Si85": "F157 1.63, N99 1.70, N94 1.70, N79 1.71", "N99": "H132 1.02, Si85 1.70, Si72 1.73", "Cl158": "none", "H159": "N160 1.10", "N160": "H162 1.01, H161 1.02, H163 1.05, H159 1.10", "H161": "N160 1.02"}, "bader_charges_e": {"Si85": 3.14, "N99": -2.0, "Cl158": -0.77, "H159": 0.54, "N160": -1.32, "H161": 0.54, "sum over the atoms from the gas": -0.01}, "gap_eV": {"r²SCAN+rVV10": 3.99, "HSE06-D3(BJ)": 4.44}, "dipole_e_Å": 0.05}, {"state": "saddle 1", "is": "a saddle", "energy_eV": 1.17, "lengths_Å": {"Si85–Cl158": 2.36, "N160–H159": 1.02, "N99–H161": 1.28, "Cl158–H159": 2.63, "N160–H161": 1.34, "Si85–N99": 1.81}, "angles_deg": {"H159–Cl158–Si85": 77, "N99–Si85–Cl158": 126, "Cl158–H159–N160": 133, "H161–N160–H159": 111, "N160–H161–N99": 157, "Si85–N99–H161": 98}, "imaginary_wavenumber_per_cm": 935, "stiff_vibrations_per_cm": [1561, 1579, 1669, 1737, 3183, 3452, 3513, 3586], "bonded_neighbours_Å": {"Si85": "F157 1.68, N79 1.77, N94 1.80, N99 1.81, Cl158 2.36", "N99": "H132 1.01, H161 1.28, Si72 1.76, Si85 1.81", "Cl158": "Si85 2.36", "H159": "N160 1.02", "N160": "H162 1.01, H159 1.02, H163 1.03, H161 1.34", "H161": "N99 1.28, N160 1.34"}, "bader_charges_e": {"Si85": 3.07, "N99": -1.84, "Cl158": -0.77, "H159": 0.48, "N160": -1.32, "H161": 0.53}, "gap_eV": {"r²SCAN+rVV10": 3.77, "HSE06-D3(BJ)": 4.26}, "dipole_e_Å": 0.59}, {"state": "intermediate 1", "is": "a minimum", "energy_eV": -0.61, "lengths_Å": {"Si85–Cl158": 4.12, "N160–H159": 1.02, "N99–H161": 1.08, "Cl158–H159": 4.0, "N160–H161": 3.29, "Si85–N99": 1.8}, "stiff_vibrations_per_cm": [1614, 1647, 1661, 2432, 2987, 3432, 3533, 3553], "bonded_neighbours_Å": {"Si85": "F157 1.58, N94 1.68, N79 1.70, N99 1.80", "N99": "H132 1.05, H161 1.08, Si85 1.80, Si72 1.80", "Cl158": "none", "H159": "N160 1.02", "N160": "H162 1.02, H159 1.02, H163 1.02", "H161": "N99 1.08"}, "bader_charges_e": {"Si85": 3.14, "N99": -1.89, "Cl158": -0.83, "H159": 0.45, "N160": -1.26, "H161": 0.53}, "gap_eV": {"r²SCAN+rVV10": 3.85, "HSE06-D3(BJ)": 4.35}, "dipole_e_Å": -0.38}, {"state": "saddle 2", "is": "a saddle", "energy_eV": 0.32, "lengths_Å": {"Si85–Cl158": 2.49, "N160–H159": 1.02, "N99–H161": 1.06, "Cl158–H159": 2.71, "N160–H161": 3.57, "Si85–N99": 1.84}, "angles_deg": {"H159–Cl158–Si85": 84, "N99–Si85–Cl158": 126, "Cl158–H159–N160": 149, "H161–N160–H159": 67, "N160–H161–N99": 135, "Si85–N99–H161": 108}, "bonded_neighbours_Å": {"Si85": "F157 1.65, N79 1.76, N94 1.77, N99 1.84, Cl158 2.49", "N99": "H132 1.04, H161 1.06, Si72 1.78, Si85 1.84", "Cl158": "Si85 2.49", "H159": "N160 1.02", "N160": "H162 1.01, H163 1.02, H159 1.02", "H161": "N99 1.06"}, "bader_charges_e": {"Si85": 3.06, "N99": -1.87, "Cl158": -0.76, "H159": 0.47, "N160": -1.25, "H161": 0.54}, "gap_eV": {"r²SCAN+rVV10": 3.9, "HSE06-D3(BJ)": 4.38}, "dipole_e_Å": 0.43}, {"state": "the path's end", "is": "a minimum", "energy_eV": 0.31, "lengths_Å": {"Si85–Cl158": 2.34, "N160–H159": 1.02, "N99–H161": 1.06, "Cl158–H159": 2.68, "N160–H161": 3.59, "Si85–N99": 1.84}, "stiff_vibrations_per_cm": [1645, 1656, 1664, 2725, 3120, 3413, 3526, 3562], "bonded_neighbours_Å": {"Si85": "F157 1.67, N79 1.77, N94 1.79, N99 1.84, Cl158 2.34", "N99": "H132 1.03, H161 1.06, Si72 1.78, Si85 1.84", "Cl158": "Si85 2.34", "H159": "N160 1.02", "N160": "H162 1.01, H163 1.02, H159 1.02", "H161": "N99 1.06"}, "bader_charges_e": {"Si85": 3.07, "N99": -1.86, "Cl158": -0.77, "H159": 0.46, "N160": -1.26, "H161": 0.53}, "gap_eV": {"r²SCAN+rVV10": 3.83, "HSE06-D3(BJ)": 4.34}, "dipole_e_Å": 0.52}, {"state": "the surface after the step", "is": "a minimum", "lengths_Å": {"Si85–Cl158": 2.25, "N99–H161": 1.04, "Si85–N99": 1.85}, "stiff_vibrations_per_cm": [1658, 2973, 3110], "bonded_neighbours_Å": {"Si85": "F157 1.69, N79 1.77, N94 1.81, N99 1.85, Cl158 2.25", "N99": "H132 1.04, H161 1.04, Si72 1.79, Si85 1.85", "Cl158": "Si85 2.25", "H161": "N99 1.04"}, "bader_charges_e": {"Si85": 3.08, "N99": -1.84, "Cl158": -0.77, "H161": 0.52}, "gap_eV": {"r²SCAN+rVV10": 3.92, "HSE06-D3(BJ)": 4.43}, "band_edges_from_the_vacuum_eV": {"r²SCAN+rVV10": {"highest_filled": -4.64, "lowest_empty": -0.72}, "HSE06-D3(BJ)": {"highest_filled": -5.24, "lowest_empty": -0.8}}, "dipole_e_Å": 0.41}, {"state": "the leaving gas", "is": "a molecule of NH₃", "lengths_Å": {"N160–H159": 1.01}, "stiff_vibrations_per_cm": [1664, 1665, 3449, 3570, 3573], "bonded_neighbours_Å": {"H159": "N160 1.01", "N160": "H163 1.01, H162 1.01, H159 1.01"}, "bader_charges_e": {"H159": 0.41, "N160": -1.23}, "homo_lumo_gap_eV": {"r²SCAN+rVV10": 6.21, "HSE06-D3(BJ)": 6.76}}]}, "structures": {"about": "Positions in Å of the reacting groups and the atoms that hold them, with the vacuum along +z. The minima and saddles are r²SCAN+rVV10's. The slab is periodic in its plane, so two bonded atoms may be printed a cell apart.", "the path's start": "Si72 -1.16 2.40 11.55; N79 1.97 1.39 11.53; Si85 1.55 2.25 12.94; N94 2.19 3.82 13.17; N99 -0.14 2.41 12.94; H132 -0.50 3.11 13.60; F157 2.00 1.43 14.27; Cl158 2.29 5.36 17.05; H159 1.38 3.81 16.71; N160 0.69 3.06 16.27; H161 1.20 2.31 15.82; H162 0.04 2.70 16.96; H163 0.20 3.64 15.54", "saddle 1": "Si72 -1.23 2.42 11.55; N79 1.93 1.37 11.61; Si85 1.42 2.08 13.14; N94 2.12 3.74 13.14; N99 -0.28 2.69 13.01; H132 -0.34 3.70 13.01; F157 0.64 0.72 13.77; Cl158 2.60 1.72 15.15; H159 0.21 2.42 16.00; N160 -0.56 2.91 15.55; H161 -0.61 2.61 14.24; H162 -1.44 2.72 16.01; H163 -0.36 3.92 15.47", "saddle 2": "Si72 -1.23 2.45 11.50; N79 1.93 1.36 11.61; Si85 1.46 2.07 13.15; N94 2.12 3.71 13.12; N99 -0.30 2.59 13.01; H132 -0.44 3.52 13.43; F157 0.82 0.72 13.87; Cl158 2.76 1.79 15.25; H159 0.69 0.18 15.96; N160 -0.12 0.02 16.55; H161 -0.87 1.98 13.67; H162 0.05 -0.84 17.07; H163 -0.10 0.76 17.24", "the path's end": "Si72 -1.23 2.45 11.50; N79 1.93 1.36 11.61; Si85 1.44 2.04 13.16; N94 2.11 3.70 13.11; N99 -0.31 2.60 13.02; H132 -0.45 3.55 13.43; F157 0.71 0.66 13.78; Cl158 2.63 1.73 15.16; H159 0.65 0.07 15.88; N160 -0.13 -0.05 16.53; H161 -0.89 2.01 13.68; H162 0.01 -0.93 17.01; H163 -0.02 0.68 17.22"}, "notes_on_the_results": {"doubts": ["At the path's start Cl158–H159 parted already. No saddle was located for that, and one may lie higher."]}, "run_times": ["search for the lowest product with the learned potential PET-MAD and D3(BJ), 3 runs (159 to 163 atoms): 486 to 659 s each on 16 vCPUs (AMD EPYC).", "search for the step's paths with the learned potential PET-MAD and D3(BJ) (163 atoms): 6,085 s on 16 vCPUs (AMD EPYC).", "starts for a second search with the learned potential PET-MAD and D3(BJ) (163 atoms): 591 s on 8 vCPUs (AMD EPYC).", "searches for saddles and their ends with a learned potential, and not DFT (163 atoms): 76 s on one shared H100.", "first guesses at the step's saddles with the learned potential PET-MAD and D3(BJ) (159 atoms): 530 s on 16 vCPUs (AMD EPYC).", "relaxations with a learned potential, and not DFT (159 atoms): 56 s on one shared H100.", "search for adsorbed complexes with the learned potential PET-MAD and D3(BJ), 3 runs (163 atoms): 768 to 1,196 s each on 16 vCPUs (AMD EPYC, Intel Xeon).", "single points of a molecule or a capped cluster in HSE06-D3(BJ), ωB97M-V, r²SCAN+rVV10, in a triple-zeta basis, in PySCF, 11 runs (2 to 27 atoms): 6 to 332 s each on 8 vCPUs (AMD EPYC, Intel Xeon).", "CCSD(T) of a molecule or a capped cluster in a triple-zeta basis, with MP2 in a quadruple-zeta one, in PySCF, 8 runs (21 to 27 atoms): 549 to 3,010 s each on 16 vCPUs (AMD EPYC, Intel Xeon).", "CCSD(T) of a molecule or a capped cluster in a triple-zeta basis, with MP2 in a quadruple-zeta one, in PySCF, 3 runs (2 to 4 atoms): 8 to 10 s each on 8 vCPUs (AMD EPYC)."]}